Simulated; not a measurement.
{"formula": "CoPt3", "space_group": "Pm-3m", "property": "barrier to an atom's migration", "of": {"atom": "Pt", "mechanism": "vacancy", "path": "the easiest"}, "method": {"name": "r²SCAN in a supercell, on paths from nudged elastic bands in the learned potential PET-OMat", "program": "The DFT code, with UPET 0.3.1 and ASE 3.30 for the paths"}, "notes": ["The barrier is the least energy, above the lowest form of one isolated vacancy, at which the hops that were found join into an endless path. The energy to make the vacancy, its binding to other defects, and zero-point motion are left out.", "The supercell has 64 atoms and repeats every 10.9 Å, with the crystal's lattice held. The vacancy is neutral, since the crystal is a metal.", "The potential's own figures and the size corrections come from structures that the learned potential PET-OMat relaxed and DFT didn't. The potential was trained on PBE.", "Each energy has its own size correction, for the strain between the defect and its periodic copies, which the potential finds in a cell of 256 atoms.", "For such a defect a potential can be much farther from DFT than for a simple ion in a salt. PET-OMat takes no spins as input, and learned mostly from parallel ones.", "The search follows a limited number of forms and hops, and can miss a lower path.", "Fixed settings of the search for hops, unless a run says otherwise: BFGS relaxes the defect's forms to 0.015 eV/Å or for 150 steps, whichever comes first. Each hop is first relaxed halfway along, in up to 5 of the roomiest ways past the atoms in between. Only hops that may bear on a barrier, and a few more, get a band, by one of those ways. Another way gets one only if its middle lies below that band's top, so a lower way can be missed. A band starts with 5 to 9 images between its ends, and has springs of 1 eV/Å² and the improved tangent. FIRE moves it to 0.3 eV/Å or for 25 steps, and then, with its top image climbing and looser limits for the others, to 0.04 eV/Å or for 80 steps. A band that passes a resting place is split there. A top image that hasn't settled is then moved on its own, by BFGS. A hop is given up if its ends relax to other places, if over 0.12 eV/Å is left on its top image, or if an atom jumps over 2.2 Å between images. In a larger cell BFGS relaxes each form and saddle to 0.01 eV/Å or for 110 steps, with a saddle kept from moving along its band. Any band still running 120 minutes into the search is stopped, and so is any relaxation at 180 minutes.", "Fixed settings of DFT's correction of a hop: it takes up to 10 quasi-Newton steps, which start from the potential's force constants and move no atom over 0.2 Å. They end once the next is predicted to change the energy by under 0.02 eV, or 0.06 after the last that is allowed, and that change is added. A saddle whose first forces reach 0.15 eV/Å (rms) is also tested by a step off it, if any step is left.", "The values leave out spin–orbit coupling.", "The remaining notes are on the crystal's structure and ground state.", "r²SCAN can give a metal moments that are too large, or that the real one lacks, and can choose the wrong order."], "caution": "Some of these results are doubtful; see the notes after them.", "values": {"barrier_eV": 1.41, "path_crosses_the_crystal": "in all three directions", "hops_calculated_in_DFT": [{"between": "two Pt sites", "length_Å": 2.74, "direction": "along ⟨110⟩", "saddle_above_the_lowest_form_eV": 1.41}], "neighbours_of_the_moving_atom": {"at_the_limiting_saddle": "2 Co at 2.44 Å and 4 Pt at 2.58 to 2.79 Å", "nearest_other_atom_there": "Pt at 3.13 Å", "nearest_Co_there_had_they_not_moved": "2.27 Å", "nearest_Co_when_it_is_on_its_lattice_site": "4 at 2.74 Å"}, "size_correction_in_the_barrier_eV": 0.08, "by_the_learned_potential_alone": {"barrier_eV": 1.21, "energies_along_the_limiting_hop_without_size_correction_eV": [0.0, 0.3, 0.88, 1.12, 0.85, 0.28, 0.0], "limiting_hop_bows_by_Å": 0.2}}, "structure": {"cell": {"a": 3.871}, "sites": [["Co", "1a", 0, 0, 0], ["Pt", "3c", 0, 0.5, 0.5]], "relaxed_in": "r²SCAN", "starting_structure": "a measured one from the Crystallography Open Database"}, "ground_state": {"method": "r²SCAN", "program": "dft", "energy_above_hull_meV_per_atom": 0, "magnetic_order": "ferromagnetic"}, "notes_on_the_results": {"notes": ["For the vacancy, DFT's energy is that of a structure which the potential relaxed and DFT didn't, since DFT's forces on it were already small. Only hops between Pt's own sites were tried, though in an alloy a path through another element's may be lower.", "The supercell's net moment is 46.5 μB with the vacancy at rest, and 47.3 at the saddle, where the moving Pt has 0.4. Each was started from one pattern of spins, and other states of the spins or orbitals, which weren't searched, could shift the barrier.", "On the potential's vacancy and saddle, r²SCAN found forces of 0.06 eV/Å (rms). Relaxing the saddle in r²SCAN moved atoms by up to 0.05 Å. That took 1 step for the saddle.", "Of 3 candidate hops, the potential has a finished band for 1. Those with no finished band include one of 3.87 Å along ⟨100⟩, whose roughly relaxed middle lies at 3.80 eV.", "In the supercell the potential has 1.12 eV for the saddle that limits its own easiest path, and on the same structures, with no atom moved, a second potential, MACE-MPA-0, has 1.15 eV.", "The remaining notes are on the crystal's structure and ground state.", "Learned potentials relaxed some other structures of this formula and put them higher, and DFT didn't calculate them, so one may still be lower."]}, "run_times": {"this_property": ["The learned potential PET-OMat, relaxations and nudged elastic bands for a vacancy's hops, then single points of the smaller cell in MACE-MPA-0 (63 atoms, at least 1 path, minima and saddles relaxed again with 255 atoms): 93 s on 16 vCPUs (AMD EPYC).", "The learned potential PET-OMat, finite-difference Hessian to precondition DFT's steps, 2 runs (63 atoms): 33 s each on 4 vCPUs (AMD EPYC).", "r²SCAN single point, 3 runs (63 atoms, 4×4×4 k-mesh, spin-polarised): 2.7 to 6.1 min each on 16 vCPUs (AMD EPYC), summing to 15 min.", "Together these used 4.4 vCPU-hours."]}}